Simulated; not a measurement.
{"subject": "Segregation of Ir in place of Al to the Σ3 (112)[1-10] symmetric tilt boundary of IrAl (CsCl type)", "series": ["Guests in place of Al at the Σ3 (112)[1-10] symmetric tilt boundary of IrAl (CsCl type), in which the guest changes", "Ir in place of Al at the grain boundaries of IrAl (CsCl type), in which the boundary changes"], "method": "Plane-wave PAW r²SCAN, at a cutoff of 570 eV, with no spin–orbit coupling, zero-point energy or entropy. The periodic cell has 160 sites and one guest for every 0.88 nm² of the boundary, 9.9 Å from its images. Its size is fixed, and its second boundary, whose atoms are held, is 12.4 Å away. The learned potential PET-MAD proposed forms at the boundary from 30 starts. r²SCAN relaxed 4 of those forms, mostly the likeliest to be lowest. The perfect crystal, in a cell of 128 sites, was searched likewise. A guest beside a vacancy wasn't tried, and a large one may lie lower there. Relaxations ran to 0.015 eV/Å, looser than the program's default, on 4 k-points with a Gaussian smearing of 0.25 eV. Each energy is a single point on 27 k-points, at a smearing of 0.15 eV, with a search for lower electronic states, extrapolated to no smearing. In those the program solves a few k-points and interpolates to the rest, which isn't its default, and the search's trials take a coarser mesh. The other cells' meshes are about as dense. The other methods are such single points on r²SCAN's lowest structures, scaled to their own volume of IrAl: PBEsol (330 eV, lengths × 0.9984) and RPBE (330 eV, lengths × 1.0128). Neighbours are an element's atoms up to 1.25 times as far as its nearest. A segregation energy is a form's energy less that of the guest's lowest form in the perfect crystal, so a negative one means that the boundary binds it. Whether the guest would dissolve or precipitate isn't tested.", "known_errors": "In our tests on 6 cases in conducting compounds, twice the area moved the lowest segregation energy by 0.03 eV on average (3% of the mean size, and at most 0.05 eV), and the change in the work of separation by 0.02 eV on average (2% of the mean size, and at most 0.03 eV). Harder searches on other potentials found a form over 0.05 eV lower, in the bulk or at the boundary, in 1 of 20 random cases, and on the faces in 1 of 20. The wider cells were of NiAl, RuAl and TiN, the searches were in those, ZrN and TaN, and neither had a silicide or an antisite. Perfect IrAl is barely stable against vacancies, and in r²SCAN slightly unstable. ", "lab_check": "Too few measurements could be compared to pass or fail our segregation energies in conducting compounds. Against the only one, a loosely measured free energy in NiAl, r²SCAN bound the guest too strongly, by 438% of the measured size.", "clean_boundary": {"method": "r²SCAN", "crystal": "CsCl type", "sigma": 3, "disorientation_deg": 60.0, "energy_J_m2": 0.603, "excess_volume_A": 0.17, "work_of_separation_J_m2": 4.16, "roomiest_hole_radius_A": 1.9, "roomiest_hole_radius_in_the_bulk_A": 1.67, "repeat_in_coincidence_cells": 1, "found_by": "A search of 1,282 trials on interatomic potentials, ranked by the learned PET-MAD, varied the grains' slide, the boundary's number of atoms and its repeat, at the crystal's composition. r²SCAN relaxed the lowest candidates, and this is the lowest of those that ended soundly, or the simplest that ties with it."}, "in_the_perfect_crystal": [{"form": "in place of Al", "r²SCAN": {"site_without_the_guest": {"neighbours": "8 Ir at a mean 2.59 Å and 6 Al at a mean 2.99 Å", "Voronoi_volume_A3": 13.4}, "guest_to_neighbours_A": {"Ir": [2.66, 2.66, 2.66, 2.66, 2.66, 2.66, 2.66, 2.66], "Al": [2.95, 2.95, 2.95, 2.95, 2.95, 2.95]}, "guest_Voronoi_volume_A3": 14.0, "largest_move_of_the_host_A": 0.07, "guest_Bader_charge_e": -0.45, "guest_Hirshfeld_moment_muB": 0.0}, "PBEsol": {"guest_Hirshfeld_moment_muB": 0.0}, "RPBE": {"guest_Hirshfeld_moment_muB": 0.0}}], "at_the_boundary": [{"form": "in place of Al, 1.3 Å from the plane", "such_places_per_nm2": 9.11, "r²SCAN": {"site_without_the_guest": {"neighbours": "7 Ir at a mean 2.60 Å and 6 Al at a mean 2.94 Å", "Voronoi_volume_A3": 13.9}, "guest_off_that_site_A": 0.41, "guest_to_neighbours_A": {"Al": [2.33, 2.7, 2.71], "Ir": [2.66, 2.7, 2.73, 2.73, 2.79, 2.8, 2.99, 3.33]}, "guest_Voronoi_volume_A3": 14.6, "largest_move_of_the_host_A": 0.23, "guest_Bader_charge_e": -1.08, "guest_Hirshfeld_moment_muB": 0.0, "segregation_energy_eV": -1.69}, "PBEsol": {"guest_Hirshfeld_moment_muB": 0.0}, "RPBE": {"guest_Hirshfeld_moment_muB": 0.0}}, {"form": "in place of Al, on the plane (the roomiest site)", "such_places_per_nm2": 4.56, "r²SCAN": {"site_without_the_guest": {"neighbours": "8 Ir at a mean 2.65 Å and 6 Al at a mean 3.04 Å", "Voronoi_volume_A3": 14.3}, "guest_off_that_site_A": 0.35, "guest_to_neighbours_A": {"Ir": [2.69, 2.69, 2.69, 2.76, 2.76, 2.8, 2.81, 2.82], "Al": [2.7, 2.71, 2.79, 2.79, 3.31, 3.32]}, "guest_Voronoi_volume_A3": 14.6, "largest_move_of_the_host_A": 0.45, "guest_Bader_charge_e": -0.97, "guest_Hirshfeld_moment_muB": 0.0, "segregation_energy_eV": -0.4}}, {"form": "in place of Al, 2.5 Å from the plane (the tightest site)", "such_places_per_nm2": 9.11, "r²SCAN": {"site_without_the_guest": {"neighbours": "8 Ir at a mean 2.60 Å and 6 Al at a mean 3.00 Å", "Voronoi_volume_A3": 13.5}, "guest_to_neighbours_A": {"Ir": [2.6, 2.6, 2.63, 2.65, 2.7, 2.75, 2.75, 2.86], "Al": [2.71, 2.72, 2.76, 3.17, 3.18, 3.18]}, "guest_Voronoi_volume_A3": 14.1, "largest_move_of_the_host_A": 0.28, "guest_Bader_charge_e": -0.63, "guest_Hirshfeld_moment_muB": 0.0, "segregation_energy_eV": -0.35}}], "lowest_form": {"segregation_energy_eV": {"r²SCAN": -1.69, "PBEsol": -1.49, "RPBE": -1.44}, "agreement": "The methods agree on the sign. In r²SCAN, PBEsol and RPBE the boundary binds the guest. They span 0.25 eV, or 15% of the largest."}, "cohesion": {"method": "The cell is parted at a cut whose work is within 3% of the least that was found for the clean boundary, by 13 Å of vacuum, with a dipole correction, and relaxed. The change in the work of separation is the guest's energy on the faces less that in its lowest form at the boundary (Rice and Wang's measure), so a positive one strengthens it and a negative one embrittles it. This is ideal brittle parting, with no plasticity, and it matters only as far as the guest gathers there. r²SCAN relaxed 2 of the potential's forms on the faces.", "lab_check": "Too few measurements could be compared to pass or fail our changes to cohesion in conducting compounds. r²SCAN had the right sign for 0 of 2 guests that mechanical tests find to strengthen NiAl's boundaries, or for 2 of 2 with the guest left where the cut finds it. No other compound was checked.", "with_the_guest_in_its_lowest_form_on_or_just_under_either_face": {"form": "in place of Al, 0.8 Å beneath the outermost plane of a face that ends in Al and Ir, though open to the vacuum", "r²SCAN": {"site_without_the_guest": {"neighbours": "7 Ir at a mean 2.62 Å and 5 Al at a mean 3.00 Å"}, "guest_to_neighbours_A": {"Ir": [2.5, 2.5, 2.58, 2.74, 2.85, 2.86, 2.99], "Al": [2.71, 2.71, 3.21, 3.21, 3.32]}, "largest_move_of_the_host_A": 0.1, "guest_Bader_charge_e": -0.46, "guest_Hirshfeld_moment_muB": 0.69, "change_in_work_function_eV": 0.11, "segregation_energy_eV": -1.12}, "PBEsol": {"guest_Hirshfeld_moment_muB": 0.0}, "RPBE": {"guest_Hirshfeld_moment_muB": 0.28}, "change_in_work_of_separation_eV_per_guest": {"r²SCAN": 0.57, "PBEsol": 0.58, "RPBE": 0.57}, "at_this_coverage": {"r²SCAN": {"J_m2": 0.1, "percent_of_the_clean_work": 2.5}}, "agreement": "The methods agree on the sign. In r²SCAN, PBEsol and RPBE it raises the work of separation of the boundary. They span 0.01 eV, or 2% of the largest."}, "with_the_guest_left_where_that_cut_finds_it": "the same form"}, "structure": {"about": "The lowest form at the boundary, relaxed in r²SCAN, in Å, from the guest outwards. The boundary is normal to z.", "cell": [[8.467, 5.185, 0.0], [-8.467, 5.185, 0.0], [0.0, 0.0, 24.784]], "atoms": "Ir 0.00 0.00 0.00; Al 0.00 -0.21 2.32; Ir -0.01 2.61 -0.54; Al 2.05 1.51 0.89; Ir -0.02 -2.67 -0.44; Al -2.06 1.51 0.89; Ir 2.27 -1.11 1.03; Ir -2.27 -1.12 1.02; Ir 2.08 0.85 -1.65; Ir -2.09 0.85 -1.65; Ir -0.01 -0.90 -2.85; Al 2.07 -1.72 -1.50; Al -2.09 -1.73 -1.51; Al -0.01 1.68 -2.85; Ir 0.00 2.44 2.26; Ir 0.00 -2.77 2.32; Ir 2.11 0.71 3.47; Ir -2.12 0.71 3.47; Al 4.20 -0.08 -0.40; Al -4.21 -0.08 -0.40; Al 2.10 -3.64 0.94; Al -2.12 -3.64 0.94; Al 2.12 3.43 -1.58; Al -2.14 3.42 -1.58; Al 2.12 -1.88 3.44; Al -2.13 -1.88 3.44; Al -0.01 -3.49 -2.81; Al 2.10 -0.04 -4.04; Al -2.12 -0.04 -4.04; Al 4.25 -0.16 2.28; Al -4.25 -0.16 2.27; Ir 0.00 -1.00 4.73; Ir 4.21 2.52 -0.43; Al 0.00 1.59 4.67; Ir -4.23 2.52 -0.43; Al -0.01 5.11 -0.40; Ir 4.22 -0.92 -2.85; Ir -0.01 4.30 -2.87; Ir -4.23 -0.92 -2.85; Al 2.11 3.31 3.42; Al -2.11 3.31 3.42; Ir 2.12 2.56 -4.08; Ir -2.13 2.56 -4.08; Ir 2.12 -2.64 -4.04; Ir -2.13 -2.64 -4.04; Al 4.22 1.68 -2.81; Al -4.23 1.68 -2.81; Ir -0.01 0.82 -5.28; Ir 4.20 2.43 2.30; Ir -4.20 2.42 2.30; Al 0.00 5.01 2.27; Al -0.01 -1.77 -5.23; Al 0.00 -3.60 4.68; Al 2.11 -0.12 5.90; Al -2.12 -0.12 5.90; Al -0.01 3.42 -5.27; Ir 0.00 4.18 4.71; Ir 4.23 -1.00 4.72; Ir -4.24 -1.01 4.72; Ir 6.33 -1.02 0.94; Ir -6.35 -1.02 0.94; Al 4.22 1.59 4.68; Al -4.23 1.59 4.68; Ir 6.33 0.81 -1.60; Ir -6.34 0.81 -1.59; Ir 2.11 2.47 5.92; Ir -2.12 2.47 5.92; Ir 4.23 0.82 -5.27; Ir -4.24 0.82 -5.27; Ir -0.01 -4.36 -5.27; Ir 2.11 -2.72 5.92; Ir -2.12 -2.72 5.92; Ir 2.11 -0.91 -6.48; Ir -2.12 -0.91 -6.48; Al 4.22 -1.77 -5.26; Al -4.24 -1.77 -5.26; Al 2.11 1.68 -6.50; Al -2.12 1.68 -6.50; Ir 0.00 0.75 7.14; Ir 6.34 0.71 3.48; Ir -6.34 0.71 3.48; Al 0.00 -1.84 7.14; Al 6.34 -0.04 -4.03; Al -6.35 -0.04 -4.04; Al 2.11 -3.50 -6.48; Al -2.12 -3.50 -6.48; Al -0.01 -0.05 -7.71; Al 0.00 3.34 7.13; Ir -0.01 2.54 -7.69; Ir -0.01 -2.64 -7.68; Ir 4.23 0.75 7.14; Ir -4.24 0.75 7.14; Ir 0.00 -4.44 7.13; Al 4.23 -1.84 7.13; Al -4.24 -1.84 7.13; Al 6.34 -0.12 5.90; Ir 2.11 -0.96 8.35; Al -6.35 -0.12 5.90; Ir -2.12 -0.96 8.35; Al 2.11 1.63 8.36; Al -2.12 1.63 8.36; Al 4.23 -0.05 -7.71; Al -4.24 -0.05 -7.71; Ir 6.34 -0.90 -6.49; Ir 4.23 2.54 -7.68; Ir -6.36 -0.90 -6.49; Ir -4.24 2.54 -7.68; Ir 2.11 0.81 -8.94; Ir -2.12 0.81 -8.94; Al -0.01 5.14 -7.71; Al 2.11 -3.56 8.36; Al -2.12 -3.56 8.36; Al 2.11 -1.79 -8.96; Al -2.12 -1.79 -8.96; Al -0.01 -0.08 9.58; Al 2.11 3.40 -8.96; Al -2.12 3.40 -8.96; Ir 0.00 2.51 9.55; Ir 0.00 -2.68 9.55; Ir -0.01 -0.92 -10.09; Al 0.00 1.69 -10.12; Al 4.23 -0.08 9.58; Al -4.24 -0.08 9.58; Ir 6.35 -0.96 8.35; Ir -6.36 -0.96 8.35; Al -0.01 -3.49 -10.12; Ir 4.23 2.50 9.55; Ir -4.24 2.50 9.55; Al 0.00 5.10 9.58; Ir 0.00 4.27 -10.09; Ir 4.23 -0.92 -10.09; Ir -4.24 -0.92 -10.09; Ir 6.34 0.82 -8.94; Ir -6.36 0.82 -8.94; Ir 2.11 0.79 10.81; Ir -2.12 0.79 10.80; Al 4.23 1.69 -10.12; Al -4.24 1.69 -10.12; Al 2.11 -1.81 10.83; Al -2.12 -1.81 10.83; Al 2.11 3.38 10.83; Al -2.12 3.38 10.83; Al 2.11 -0.02 -11.46; Al -2.12 -0.02 -11.46; Ir 2.11 2.57 -11.46; Ir -2.12 2.57 -11.46; Ir 2.11 -2.62 -11.46; Ir -2.12 -2.62 -11.46; Ir -0.01 -0.92 11.96; Al 0.00 1.69 11.99; Al -0.01 -3.49 11.99; Ir 6.35 0.79 10.81; Ir -6.36 0.80 10.81; Ir 0.00 4.27 11.96; Ir 4.23 -0.92 11.96; Ir -4.24 -0.92 11.96; Al 4.23 1.69 11.99; Al -4.24 1.69 11.99; Al 6.35 -0.02 -11.46; Al -6.36 -0.02 -11.46"}, "run_times": ["relaxations with the learned potential PET-MAD, which propose the guest's sites, 3 runs (128 to 160 atoms): 46 to 139 s each on 16 vCPUs (AMD EPYC).", "r²SCAN relaxation, 8 runs (128 to 160 atoms): 139 to 592 s each on 8 vCPUs (AMD EPYC, Intel Xeon).", "r²SCAN single point, with a search for lower electronic states, in the DFT code, 7 runs (128 to 160 atoms): 34 to 91 s each on one H200.", "PBEsol stresses of the perfect crystal, for its lattice, in the DFT code (2 atoms): 8 s on 16 vCPUs (AMD EPYC).", "PBEsol single point, with a search for lower electronic states, in the DFT code, 6 runs (128 to 160 atoms): 16 to 27 s each on one H200.", "RPBE stresses of the perfect crystal, for its lattice, in the DFT code (2 atoms): 8 s on 16 vCPUs (AMD EPYC).", "RPBE single point, with a search for lower electronic states, in the DFT code, 5 runs (128 to 160 atoms): 18 to 29 s each on one H200.", "r²SCAN single point, with a search for lower electronic states, in the DFT code, 2 runs (160 atoms): 49 to 74 s each on one H100.", "r²SCAN relaxation, 5 runs (160 atoms): 16 to 28 s each on one H200.", "RPBE single point, with a search for lower electronic states, in the DFT code (160 atoms): 34 s on one H100."]}